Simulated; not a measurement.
{"material": "amorphous SiO₂/largely crystalline HfO₂ with an oxide layer of 50% Ca and 50% Sc", "family": "dipole layers between amorphous silica and largely crystalline hafnia", "design": {"dopant": "Sc", "codopant": "Ca", "share": 50}, "added_cations_1e14_per_cm2": {"Ca": 3.63, "Sc": 3.63}, "method": "Learned potentials made this structure. NEP89 quenched the two films, and PET-MAD relaxed them, and then, with every mass set to 25 u, melted the middle of the stack at 5000 K, held it at 3200 K for 4.5 ps, cooled it to 1400 K in 9 ps and then to 100 K, and relaxed it. r²SCAN at 500 eV (PAW, Γ point, dipole correction) then relaxed it for up to 12 steps, towards 0.12 eV/Å. Atoms tagged 0 stayed where the potentials put them, and those tagged 2 moved as one body. The undoped stacks' and crystalline oxides' values were calculated beforehand in the DFT code, with the same PAW files. A threshold shift is the vacuum step of a blank, which is the same stack with a layer of HfO₂, less this stack's.", "check_against_measurements": "This method missed its check: for six elements, differences between mean shifts were 0.32 V off, where 0.25 was allowed and predicting no change gives 0.44. That supports a large change's direction, and not its size. The other quantities are unchecked. No measured shift was compared for Ca. Measured with Sc alone, in other stacks: −0.05 V for a whole film of its oxide, with fixed charge taken out (Adachi et al., ECS Transactions 11(4), 157, 2007).", "limits": "There is no silicon channel, gate metal or fixed charge, and the layer was put at the interface by hand. The potentials have no explicit long-range electrostatics. PET-MAD's energies favour large dipoles more than r²SCAN's do, so it probably exaggerates differences between layers. The slab's free faces can set its gap. The melt's height is fixed by an assumed volume for each oxide, which the added thickness mostly repeats.", "note": "This is one small glass. Its step scatters from glass to glass by 0.6 to 1.2 V, depending on the layer, so only the mean of many is a prediction. A state's shares are as the DFT code divides it among the atoms, and another division would give other shares.", "zero_of_the_shifts": "The blank only adds HfO₂ to HfO₂, which should shift nothing, yet its vacuum step lies 0.26 ± 0.05 V from that of the stack with no layer, for an unknown cause. So the zero of these shifts is unsure by about that much, and those from the blank were mostly more negative than the measured ones.", "threshold_shift_of_all_cells_V": {"mean": -0.496, "standard_error": 0.076, "cells": 128, "mean_from_the_stack_with_no_layer": -0.231}, "r2SCAN": {"vacuum_step_hafnia_less_silica_eV": -0.943, "slab_gap_eV": 4.164, "highest_filled_state_shares": {"O": 0.94, "Si": 0.03, "Hf": 0.01, "Ca": 0.01, "Sc": 0.0}, "lowest_empty_state_shares": {"O": 0.4, "Si": 0.0, "Hf": 0.6, "Ca": 0.0, "Sc": 0.0}, "threshold_shift_V": -0.919, "largest_force_left_eV_per_angstrom": 0.745, "dopants": {"Ca": {"effective_coordination_number": 4.66, "oxygen_bond_angstrom": 2.342, "share_of_its_oxygens_on_Si": 0.63, "share_of_its_oxygens_on_Hf": 0.32}, "Sc": {"effective_coordination_number": 4.61, "oxygen_bond_angstrom": 2.054, "share_of_its_oxygens_on_Si": 0.31, "share_of_its_oxygens_on_Hf": 0.62}}, "Si_O_Si_bridges": 41, "oxygens_on_one_Si": 14, "O_O_bonds": 0}, "structure_from_the_learned_potentials": {"cell_angstrom": [10.5, 10.5, 29.0], "elements": "O O O O Si O Si O O O O O Si O O Si Si Si O Si Si O O O Si O Si O O Si O O O Si O O O O O Si Si O O Si O O O O O Si Si O O O O O O Si Si O Si O O O Si Si O O Si O O Si O Hf Hf O O O O O O O O O O O O Hf O O Hf Hf O O O Hf Hf O O Hf O Hf Hf O Hf Hf Hf Hf O O Hf O Hf O O O O O O O O O O Hf O O O O Hf Hf Hf Hf O O O O Hf O Hf O O Hf O O O Ca Sc O O Ca Ca O Sc Sc O O O Ca O O O Sc", "tags": "010011110010000101000110111100010010000011101100100010111111000110101101212112222211122112221222111211121121112222121111211121222112122222212111111111111111111111", "positions_angstrom": [[7.958, 3.794, 7.814], [6.279, 8.484, 10.215], [5.118, 6.359, 5.514], [9.864, 5.05, 6.263], [2.88, 9.619, 9.771], [0.7, 2.794, 9.866], [1.587, 7.67, 11.708], [2.395, 3.002, 13.691], [9.252, 0.925, 7.966], [0.346, 1.408, 5.833], [4.879, 3.95, 12.108], [6.62, 9.999, 7.828], [1.799, 3.466, 8.777], [5.679, 4.941, 7.603], [5.818, 0.955, 5.655], [9.16, 2.509, 14.086], [1.825, 1.175, 6.51], [7.727, 8.474, 14.25], [1.164, 7.209, 6.721], [4.845, 2.131, 6.206], [5.746, 4.946, 5.97], [6.01, 3.73, 9.818], [7.291, 5.527, 17.345], [1.703, 10.051, 6.516], [0.973, 1.342, 10.519], [2.366, 0.397, 14.14], [7.092, 7.404, 11.205], [7.569, 3.56, 11.605], [5.318, 7.782, 7.844], [0.31, 5.913, 7.295], [3.46, 8.271, 6.169], [2.784, 8.678, 11.06], [8.858, 8.914, 8.995], [5.643, 9.071, 8.777], [1.022, 8.347, 13.05], [2.117, 8.838, 8.594], [7.311, 4.863, 5.506], [4.976, 3.59, 5.454], [1.847, 2.175, 7.798], [2.095, 8.552, 6.996], [9.595, 7.545, 9.597], [10.487, 0.139, 10.092], [6.099, 1.366, 11.84], [9.296, 1.217, 6.336], [8.582, 1.642, 12.778], [3.154, 3.648, 9.552], [4.357, 10.012, 9.095], [9.771, 6.56, 8.32], [8.426, 6.893, 10.484], [6.4, 3.652, 8.287], [5.002, 7.804, 6.244], [8.697, 2.614, 5.76], [0.42, 7.652, 10.511], [8.28, 0.032, 5.787], [8.063, 0.993, 10.215], [5.672, 7.578, 16.632], [6.246, 6.023, 11.384], [9.077, 0.057, 9.306], [7.142, 7.095, 16.931], [2.453, 0.667, 10.128], [6.719, 10.214, 6.191], [3.318, 1.574, 5.932], [5.481, 2.404, 7.716], [2.221, 6.22, 12.012], [7.584, 1.891, 11.516], [8.514, 4.124, 6.318], [7.745, 7.676, 18.399], [6.064, 8.851, 5.566], [6.198, 4.405, 11.322], [7.58, 7.927, 12.698], [1.253, 4.799, 8.028], [1.519, 1.635, 13.602], [6.161, 2.433, 21.722], [8.547, 9.476, 19.332], [7.626, 2.43, 23.115], [8.187, 1.816, 15.229], [10.037, 4.106, 19.741], [0.908, 5.933, 21.726], [0.908, 9.438, 21.722], [0.911, 2.436, 21.732], [8.884, 9.446, 21.525], [3.672, 7.687, 23.481], [7.45, 0.667, 19.578], [9.723, 1.806, 17.704], [2.358, 4.233, 19.712], [6.478, 4.179, 23.544], [3.635, 9.447, 21.526], [9.204, 0.323, 16.164], [7.169, 2.554, 17.826], [3.67, 4.185, 23.492], [5.048, 7.681, 22.016], [7.63, 5.93, 23.114], [1.995, 6.344, 18.351], [1.233, 7.686, 23.534], [8.886, 2.434, 21.533], [5.042, 0.683, 22.014], [6.011, 4.158, 18.199], [2.328, 0.742, 19.715], [3.269, 8.329, 15.358], [10.292, 0.686, 22.017], [4.834, 0.801, 19.824], [4.891, 9.25, 15.887], [3.569, 9.555, 19.456], [6.483, 7.681, 23.54], [3.626, 5.886, 19.412], [5.972, 0.886, 17.92], [7.63, 9.435, 23.111], [3.36, 2.452, 19.437], [10.024, 0.627, 19.902], [1.847, 2.462, 17.924], [2.38, 5.933, 23.111], [6.158, 9.432, 21.726], [2.379, 2.434, 23.12], [8.918, 4.185, 23.488], [4.612, 2.594, 17.82], [1.226, 0.683, 23.544], [4.384, 5.371, 17.621], [6.303, 9.236, 14.43], [7.52, 10.214, 17.206], [7.515, 4.26, 19.623], [8.917, 0.683, 23.49], [9.861, 7.65, 19.864], [4.88, 4.21, 19.91], [8.714, 5.879, 19.321], [6.475, 0.683, 23.54], [0.765, 0.027, 16.275], [3.668, 0.686, 23.488], [1.23, 4.187, 23.546], [10.295, 7.686, 22.012], [8.615, 2.359, 19.339], [0.874, 0.567, 18.264], [10.294, 4.183, 22.02], [9.962, 5.815, 17.779], [8.885, 5.936, 21.528], [8.922, 7.687, 23.482], [3.638, 5.931, 21.528], [2.379, 9.438, 23.11], [3.635, 2.438, 21.534], [5.042, 4.18, 22.02], [9.851, 9.491, 17.888], [6.159, 5.929, 21.729], [1.003, 4.413, 18.224], [4.462, 7.693, 19.869], [3.63, 5.222, 14.75], [5.208, 0.786, 15.919], [4.404, 2.079, 10.366], [1.487, 9.145, 14.794], [8.922, 9.514, 14.591], [9.227, 4.072, 14.129], [3.124, 3.087, 15.876], [6.41, 1.002, 14.048], [0.985, 1.484, 12.092], [3.187, 4.746, 12.915], [0.532, 7.753, 17.921], [1.904, 9.135, 18.472], [7.967, 7.303, 15.469], [0.926, 7.435, 15.988], [10.001, 5.687, 15.36], [1.506, 4.669, 16.313], [4.7, 9.711, 17.855], [0.1, 1.79, 14.454], [2.848, 6.33, 16.128]]}, "structure_after_r2SCAN": {"cell_angstrom": [10.5, 10.5, 29.0], "elements": "O O O O Si O Si O O O O O Si O O Si Si Si O Si Si O O O Si O Si O O Si O O O Si O O O O O Si Si O O Si O O O O O Si Si O O O O O O Si Si O Si O O O Si Si O O Si O O Si O Hf Hf O O O O O O O O O O O O Hf O O Hf Hf O O O Hf Hf O O Hf O Hf Hf O Hf Hf Hf Hf O O Hf O Hf O O O O O O O O O O Hf O O O O Hf Hf Hf Hf O O O O Hf O Hf O O Hf O O O Ca Sc O O Ca Ca O Sc Sc O O O Ca O O O Sc", "tags": "010011110010000101000110111100010010000011101100100010111111000110101101212112222211122112221222111211121121112222121111211121222112122222212111111111111111111111", "positions_angstrom": [[7.958, 3.794, 7.814], [6.234, 8.504, 10.182], [5.118, 6.359, 5.514], [9.864, 5.05, 6.263], [2.869, 9.625, 9.754], [0.708, 2.786, 9.899], [1.486, 7.731, 11.657], [2.69, 2.872, 13.415], [9.252, 0.925, 7.966], [0.346, 1.408, 5.833], [5.052, 3.977, 12.327], [6.62, 9.999, 7.828], [1.799, 3.466, 8.777], [5.679, 4.941, 7.603], [5.818, 0.955, 5.655], [9.203, 2.765, 13.735], [1.825, 1.175, 6.51], [6.893, 8.827, 14.069], [1.164, 7.209, 6.721], [4.845, 2.131, 6.206], [5.746, 4.946, 5.97], [5.932, 3.704, 9.805], [6.233, 5.954, 17.087], [1.703, 10.051, 6.516], [0.984, 1.306, 10.479], [2.2, 0.456, 14.402], [6.97, 7.416, 11.173], [7.607, 3.556, 11.468], [5.318, 7.782, 7.844], [0.31, 5.913, 7.295], [3.46, 8.271, 6.169], [2.698, 8.764, 11.085], [8.858, 8.914, 8.995], [5.643, 9.071, 8.777], [0.771, 8.426, 12.889], [2.117, 8.838, 8.594], [7.311, 4.863, 5.506], [4.976, 3.59, 5.454], [1.847, 2.175, 7.798], [2.095, 8.552, 6.996], [9.554, 7.542, 9.602], [10.463, 0.136, 10.074], [6.181, 1.418, 11.786], [9.296, 1.217, 6.336], [9.023, 1.78, 12.386], [3.146, 3.616, 9.589], [4.357, 10.012, 9.095], [9.771, 6.56, 8.32], [8.405, 7.013, 10.598], [6.4, 3.652, 8.287], [5.002, 7.804, 6.244], [8.697, 2.614, 5.76], [0.418, 7.636, 10.414], [8.28, 0.032, 5.787], [7.982, 0.93, 10.115], [4.72, 8.138, 16.305], [6.212, 5.988, 11.21], [9.063, 0.036, 9.284], [6.115, 7.541, 16.691], [2.445, 0.69, 9.958], [6.719, 10.214, 6.191], [3.318, 1.574, 5.932], [5.481, 2.404, 7.716], [2.174, 6.3, 11.941], [7.683, 1.877, 11.436], [8.514, 4.124, 6.318], [6.718, 8.055, 18.181], [6.064, 8.851, 5.566], [6.225, 4.379, 11.298], [7.078, 7.988, 12.665], [1.253, 4.799, 8.028], [1.61, 1.678, 13.504], [5.13, 2.772, 21.41], [7.566, 9.855, 19.021], [6.595, 2.769, 22.803], [7.96, 2.136, 14.661], [9.041, 4.45, 19.439], [-0.123, 6.272, 21.413], [-0.122, 9.776, 21.41], [-0.12, 2.775, 21.42], [7.853, 9.785, 21.212], [2.641, 8.025, 23.169], [6.467, 1.055, 19.295], [8.76, 2.147, 17.42], [1.367, 4.556, 19.409], [5.447, 4.517, 23.232], [2.604, 9.786, 21.214], [8.277, 0.593, 15.907], [6.215, 2.927, 17.474], [2.64, 4.524, 23.18], [4.017, 8.02, 21.704], [6.6, 6.269, 22.802], [0.994, 6.673, 18.112], [0.202, 8.024, 23.222], [7.856, 2.773, 21.221], [4.011, 1.022, 21.702], [5.034, 4.511, 17.905], [1.356, 1.059, 19.417], [2.404, 8.451, 15.199], [9.261, 1.025, 21.705], [3.854, 1.122, 19.517], [3.896, 9.788, 15.385], [2.624, 9.896, 19.09], [5.453, 8.02, 23.228], [2.627, 6.228, 19.134], [5.028, 1.235, 17.634], [6.6, 9.773, 22.799], [2.372, 2.776, 19.139], [9.042, 0.965, 19.593], [0.864, 2.793, 17.641], [1.35, 6.272, 22.799], [5.127, 9.771, 21.414], [1.348, 2.773, 22.807], [7.887, 4.524, 23.176], [3.634, 2.944, 17.534], [0.196, 1.022, 23.231], [3.427, 5.774, 17.352], [5.5, 9.653, 14.086], [6.621, 10.532, 17.015], [6.518, 4.608, 19.318], [7.887, 1.021, 23.177], [8.876, 7.97, 19.55], [3.879, 4.548, 19.603], [7.709, 6.236, 19.002], [5.444, 1.022, 23.228], [-0.203, 0.39, 15.934], [2.638, 1.025, 23.176], [0.199, 4.526, 23.234], [9.265, 8.025, 21.7], [7.642, 2.718, 19.024], [-0.082, 0.895, 17.977], [9.264, 4.521, 21.708], [8.97, 6.129, 17.462], [7.854, 6.275, 21.216], [7.892, 8.026, 23.169], [2.607, 6.27, 21.216], [1.348, 9.776, 22.797], [2.604, 2.777, 21.222], [4.012, 4.518, 21.707], [8.926, 9.816, 17.609], [5.128, 6.268, 21.417], [0.025, 4.744, 17.936], [3.476, 8.046, 19.542], [2.988, 5.312, 14.624], [4.567, 1.246, 15.629], [4.47, 1.939, 10.14], [0.684, 9.326, 14.649], [8.15, 9.793, 14.352], [9.062, 4.336, 13.746], [2.146, 3.383, 15.684], [5.62, 1.988, 13.865], [1.205, 1.164, 12.055], [3.155, 4.814, 12.789], [-0.433, 8.072, 17.663], [0.945, 9.468, 18.15], [7.059, 7.7, 15.324], [-0.047, 7.78, 15.726], [9.16, 6.039, 15.056], [0.638, 5.042, 16.055], [3.599, 10.225, 17.386], [0.277, 2.372, 14.196], [2.093, 6.574, 15.872]]}, "run_times": ["melt and quench of 2 cells with the learned potential PET-MAD, 64 runs (162 atoms): 2,606 to 8,072 s each on 4 vCPUs (AMD EPYC, Intel Xeon).", "r²SCAN relaxation, 128 runs (162 atoms): 84 to 991 s each on 16 vCPUs (AMD EPYC, Intel Xeon).", "HSE06 single point, 4 runs (162 atoms): 425 to 813 s each on 16 vCPUs (AMD EPYC, Intel Xeon)."]}